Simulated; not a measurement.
{"title": "Electromigration barriers: the Al vacancy on PtAl2(111)", "crystal": {"formula": "PtAl2", "structure": "fluorite", "space group": "Fm-3m (225)", "r²SCAN conventional cell's edges in Å, and its angles": [5.906, 5.906, 5.906, 90.0, 90.0, 90.0]}, "face": "An ideal cut, bare and relaxed, with no search for a reconstruction or segregation. It has Al outermost. Of this plane's 3 ideal cuts it's the lowest in r²SCAN, at the exact composition. Of the 5 densest lattice planes that were compared, this has the lowest r²SCAN surface energy, as the mean of a cut's two sides. Those cuts are all between whole layers. A face with only part of its top layer wasn't among them, and can be lower.", "method": "Plane-wave PAW DFT, in a periodic slab of 81 atoms, 8.2 Å thick, with its lowest layers held, about 15 Å of vacuum and a dipole correction, at the perfect crystal's lattice at 0 K, with no spin–orbit coupling or zero-point energy. The learned potential PET-MAD proposed the starting structures, and gives none of the values. Structures and vibrations are r²SCAN's, without spin, with 0.25 eV of Gaussian smearing and k-points about 0.25 Å⁻¹ apart. Energies are single points on an interpolated mesh that is twice as fine, extrapolated from 0.15 eV of smearing to none, each with a search for lower electronic and magnetic states at 0.29 Å⁻¹. PBEsol and RPBE take those structures, scaled to their own volumes of the crystal. The smooth cutoff's middle is 570 eV in r²SCAN and 360 eV in the others.", "lab_check": "This method missed its lab check. The main method differed from 11 measured barriers of a metal's own adatom, on faces of Al, Cu, Ir, Rh and W, by 22% on average (9 too high), and gave no value for 1 more. Our limit for passing is 20%. Vacancies, formation energies and compounds' faces are unchecked.", "our_tests": "In r²SCAN, on pure metals, larger slabs moved 47 defects' easiest barriers on average by 5% of their mean size (0.29 eV at most, and 8 by over 10%), their formation energies by 10% (0.22 eV, and 22), and 39 activation energies by 4% (0.28 eV, and 7). Denser k-points moved barriers and activation energies by under 1% on average, and δD's prefactor by up to twofold. Compounds' faces weren't tested so. A search can miss a lower form or route. ", "about": "As this defect travels it carries 1 Al atom the other way. A migration barrier is the highest saddle of the lowest route found on which the defect advances without end, over the lowest form that has the same atoms, which needn't lie on that route. How much it carries depends on its number too, so the activation energy adds its formation energy, with atoms taken from or given to the bulk. That is an effective energy at 300 °C, with the chemical potentials that the bulk's single defects set at the exact composition. δD is its number per area in equilibrium, with its vibrations' entropy, times its diffusion coefficient and an atom's volume, on a terrace with no steps or thermal expansion. Neither δD nor the activation energy is given where it forms for under 0.15 eV in this slab, since a face with so cheap a defect wouldn't stay as it was cut. Rates are from classical harmonic transition-state theory, with the forms in equilibrium with each other, and are poor for barriers under about 0.15 eV. All methods use r²SCAN's vibrations of all the free atoms, in which any mode under 0.4 THz counts as that, but for a saddle's unstable one. Diffusion is that of a walk on the listed hops. A hop with no prefactor of its own takes that of r²SCAN's limiting one, and a form with no vibrations of its own takes the entropy of r²SCAN's lowest. The walk's count of parallel paths can be threefold off. The temperatures stand for a working chip, an accelerated test and the hottest step in making its wiring, at zero pressure. The current's force isn't calculated here. Lengths are in Å, volumes in Å³, charges in e and moments in μB. Bader charges are rough, and are left out where the program found their basins unstable.", "search": {"about": "The potential tried hops of near atoms of either element into an empty site, and of two in a chain where one alone fell back. The defect had to stay within about 5 Å across, with at most three further misplaced atoms or empty sites, and no deeper than 1.6 Å. It sought no saddle over 7 eV. r²SCAN screened the likely hops by single points, and refined the lowest routes by climbing-image elastic bands.", "on the potential": {"forms": 5, "elastic bands": 10}, "in r²SCAN": {"single points": 6, "relaxations": 2, "elastic bands": 1}}, "supercell": [[-6.2638, 10.8492, 0.0], [-12.5275, 0.0, 0.0], [0.0, 0.0, 24.0]], "top layers of the clean face, in r²SCAN": {"Al": {"mean Bader charge": 1.91}, "Pt": {"mean Bader charge": -3.84}}, "forms, with energies over each method's lowest": [{"form": 1, "energy, eV": {"r²SCAN": 0.0, "PBEsol": 0.0, "RPBE": 0.0}, "in r²SCAN": {"parts": [{"part": "Al vacancy", "site's depth under the top": 0.0, "neighbours": {"Pt": "3 at 2.52", "Al": "3 at 2.73"}, "neighbours in the perfect cell": {"Pt": "3 at 2.49", "Al": "3 at 2.78"}, "neighbours' mean Bader charges": {"Pt": -3.24, "Al": 1.97}}], "structure": {"elements, in order": "Al18Pt9Al35Pt18", "positions": [[-12.5275, 7.2328, 6.5], [-10.4396, 8.4382, 8.2048], [-10.4396, 3.6164, 6.5], [-8.3517, 4.8219, 8.2048], [-8.3517, 7.2328, 6.5], [-6.2638, 8.4382, 8.2048], [-8.3517, 0.0, 6.5], [-6.2638, 1.2055, 8.2048], [-6.2638, 3.6164, 6.5], [-4.1758, 4.8219, 8.2048], [-4.1758, 7.2328, 6.5], [-14.6155, 8.4382, 8.2048], [-4.1758, 0.0, 6.5], [-2.0879, 1.2055, 8.2048], [-2.0879, 3.6164, 6.5], [-12.5275, 4.8219, 8.2048], [0.0, 0.0, 6.5], [-10.4396, 1.2055, 8.2048], [-8.3517, 9.6437, 7.3524], [-6.2638, 6.0273, 7.3524], [-16.7034, 9.6437, 7.3524], [-4.1758, 2.4109, 7.3524], [-14.6155, 6.0273, 7.3524], [-12.5275, 9.6437, 7.3524], [-12.5275, 2.4109, 7.3524], [-10.4396, 6.0273, 7.3524], [-8.3517, 2.4109, 7.3524], [-8.3518, 9.6436, 9.858], [-12.5193, 7.2375, 11.554], [-10.3871, 8.4684, 13.2995], [-6.2667, 6.0272, 9.8796], [-10.4391, 3.6159, 11.5451], [-8.352, 4.8431, 13.2873], [-6.2475, 6.0255, 14.6737], [-16.7049, 9.646, 9.8796], [-8.3517, 7.2358, 11.5479], [-6.3169, 8.4684, 13.2993], [-16.6941, 9.6301, 14.6736], [-4.1774, 2.4084, 9.8797], [-8.3518, 0.0006, 11.5451], [-6.2455, 1.1946, 13.2873], [-4.1693, 2.4257, 14.6737], [-14.6156, 6.0272, 9.8888], [-6.2645, 3.616, 11.5451], [-4.1727, 4.8236, 13.2634], [-14.6157, 6.0271, 14.6826], [-12.5262, 9.6461, 9.8796], [-4.1842, 7.2375, 11.5537], [-14.6158, 8.4341, 13.2633], [-12.5374, 9.6302, 14.6736], [-12.5262, 2.4084, 9.8797], [-4.1731, -0.0017, 11.5477], [-2.0883, 1.1444, 13.2992], [-12.5346, 2.4257, 14.6736], [-10.4369, 6.0272, 9.8796], [-2.088, 3.6067, 11.554], [-12.5312, 4.8236, 13.2632], [-10.4563, 6.0255, 14.6737], [-8.3517, 2.4109, 9.8843], [-0.0028, -0.0017, 11.5479], [-10.4587, 1.1944, 13.2873], [-8.352, 2.4107, 14.6733], [-10.4348, 8.4409, 10.7416], [-12.5233, 7.2352, 14.0708], [-8.3518, 4.8257, 10.7431], [-10.4367, 3.6143, 14.0756], [-6.2687, 8.441, 10.7414], [-8.3519, 7.2067, 14.0459], [-6.2605, 1.2034, 10.7432], [-8.352, 0.0035, 14.0757], [-4.1774, 4.8209, 10.7284], [-6.2672, 3.6143, 14.0758], [-14.6155, 8.4398, 10.7284], [-4.1806, 7.2352, 14.0706], [-2.088, 1.1998, 10.7414], [-4.1984, 0.0127, 14.0456], [-12.5262, 4.821, 10.7283], [-2.0882, 3.6109, 14.0709], [-10.4431, 1.2034, 10.7431], [0.0218, 0.0125, 14.0457]]}}}, {"form": 2, "energy, eV": {"r²SCAN": 0.8, "PBEsol": 0.78, "RPBE": 0.74}, "in r²SCAN": {"parts": [{"part": "Al vacancy", "site's depth under the top": 1.4}]}}], "hops, with energies likewise": [{"hop": 1, "from form": 1, "to form": 2, "moves": ["Al goes 2.59 Å, from Al's site to Al's site"], "saddle, eV": {"r²SCAN": 1.04, "PBEsol": 0.94, "RPBE": 0.89}, "r²SCAN Vineyard prefactor from form 1, THz": 37.0}], "directions": {"in any direction": {"the hops in one period of r²SCAN's route, each in some orientation and sense": [1, 1], "limiting hop": {"r²SCAN": 1, "PBEsol": 1, "RPBE": 1}, "migration barrier, eV": {"r²SCAN": 1.04, "PBEsol": 0.94, "RPBE": 0.89, "spread": "0.15 eV, or 15% of their mean size"}, "activation energy, with its formation, eV": {"r²SCAN": 2.13, "PBEsol": 2.12, "RPBE": 1.74, "spread": "0.39 eV, or 19% of their mean size"}, "rates": {"r²SCAN unstable mode, i THz": 1.7, "r²SCAN Vineyard prefactor from form 1, in the fixed cell, THz": 37.0, "log10 of the passages over one such saddle each way, per second, over the number of defects in the lowest form": {"100 °C": {"r²SCAN": -0.5, "PBEsol": 0.9, "RPBE": 1.5, "spread": 2.0}, "300 °C": {"r²SCAN": 4.4, "PBEsol": 5.3, "RPBE": 5.7, "spread": 1.3}, "400 °C": {"r²SCAN": 5.8, "PBEsol": 6.6, "RPBE": 6.9, "spread": 1.1}}}, "log10 of the defect's own diffusion coefficient at 300 °C, in cm²/s": {"r²SCAN": -10.6, "PBEsol": -9.7, "RPBE": -9.3}, "log10 of δD, in cm³/s": {"100 °C": {"r²SCAN": -37.6, "PBEsol": -37.4, "RPBE": -32.4, "spread": 5.2}, "300 °C": {"r²SCAN": -27.6, "PBEsol": -27.5, "RPBE": -24.2, "spread": 3.4}, "400 °C": {"r²SCAN": -24.8, "PBEsol": -24.7, "RPBE": -21.9, "spread": 2.9}}, "limiting saddle, in r²SCAN": {"moving atoms": [{"element": "Al", "off the straight line": 0.72, "neighbours": {"Pt": "2 at 2.41, 1 at 2.85", "Al": "2 at 2.80, 2 at 2.95"}, "Bader charge": 1.74}], "structure": {"elements, in order": "Al18Pt9Al35Pt18", "positions": [[-12.5275, 7.2328, 6.5], [-10.4396, 8.4382, 8.2048], [-10.4396, 3.6164, 6.5], [-8.3517, 4.8219, 8.2048], [-8.3517, 7.2328, 6.5], [-6.2638, 8.4382, 8.2048], [-8.3517, 0.0, 6.5], [-6.2638, 1.2055, 8.2048], [-6.2638, 3.6164, 6.5], [-4.1758, 4.8219, 8.2048], [-4.1758, 7.2328, 6.5], [-14.6155, 8.4382, 8.2048], [-4.1758, 0.0, 6.5], [-2.0879, 1.2055, 8.2048], [-2.0879, 3.6164, 6.5], [-12.5275, 4.8219, 8.2048], [0.0, 0.0, 6.5], [-10.4396, 1.2055, 8.2048], [-8.3517, 9.6437, 7.3524], [-6.2638, 6.0273, 7.3524], [-16.7034, 9.6437, 7.3524], [-4.1758, 2.4109, 7.3524], [-14.6155, 6.0273, 7.3524], [-12.5275, 9.6437, 7.3524], [-12.5275, 2.4109, 7.3524], [-10.4396, 6.0273, 7.3524], [-8.3517, 2.4109, 7.3524], [-8.3446, 9.6478, 9.8522], [-12.4865, 7.2565, 11.5707], [-8.8357, 9.3642, 13.4621], [-6.2695, 6.0127, 9.8756], [-10.4557, 3.6095, 11.5336], [-8.3694, 4.75, 13.26], [-6.2105, 5.9722, 14.7532], [-16.6971, 9.6384, 9.8767], [-8.3401, 7.1865, 11.5419], [-6.2345, 8.3629, 13.2543], [-16.7672, 9.6384, 14.6659], [-4.1914, 2.4133, 9.8756], [-8.3657, -0.0104, 11.5336], [-6.3349, 1.226, 13.2601], [-4.197, 2.4845, 14.7531], [-14.6131, 6.0287, 9.88], [-6.2726, 3.6113, 11.5474], [-4.1914, 4.8129, 13.262], [-14.6165, 6.0267, 14.7101], [-12.4959, 9.6276, 9.8833], [-4.1672, 7.2281, 11.5465], [-14.6421, 8.4283, 13.2576], [-12.487, 9.6064, 14.5446], [-12.529, 2.419, 9.8767], [-4.2101, 0.0332, 11.5419], [-2.1385, 1.2685, 13.2543], [-12.564, 2.3583, 14.6659], [-10.4377, 6.0628, 9.8833], [-2.0876, 3.6262, 11.5465], [-12.5495, 4.8038, 13.2576], [-10.4517, 6.081, 14.5446], [-8.369, 2.4009, 9.8768], [-0.0176, -0.0102, 11.4878], [-10.5295, 1.1535, 13.2938], [-8.4087, 2.378, 14.7021], [-10.377, 8.4744, 10.8152], [-12.5683, 7.2092, 14.0731], [-8.3635, 4.8069, 10.7284], [-10.4825, 3.5836, 14.0518], [-6.257, 8.4186, 10.7167], [-8.2758, 7.0935, 14.0594], [-6.2826, 1.2027, 10.7284], [-8.4015, -0.0207, 14.0518], [-4.182, 4.8183, 10.7318], [-6.2979, 3.5967, 14.0947], [-14.5987, 8.4302, 10.7269], [-4.1685, 7.22, 14.0927], [-2.1015, 1.2212, 10.7167], [-4.2585, 0.1353, 14.0593], [-12.5261, 4.8404, 10.7269], [-2.0953, 3.6291, 14.0927], [-10.4542, 1.197, 10.751], [-0.1415, -0.0817, 13.9646]]}}}}, "for reference, copper's vacancy on (111), calculated alike": {"migration barrier, eV": {"r²SCAN": 0.74, "PBEsol": 0.75, "RPBE": 0.63}, "activation energy, with its formation, eV": {"r²SCAN": 1.61, "PBEsol": 1.68, "RPBE": 1.35}}, "run_times": ["r²SCAN relaxation of the crystal, and its stresses in each functional, in the DFT code (3 atoms): 39 s on 16 vCPUs (AMD EPYC).", "r²SCAN relaxation of the clean face in the DFT code (9 atoms): 10 s on 16 vCPUs (Intel Xeon).", "r²SCAN relaxation (81 atoms): 12 s on one H100.", "r²SCAN single point, with a search for lower electronic states, in the DFT code (81 atoms): 27 s on one H100.", "PBEsol single point, with a search for lower electronic states, in the DFT code (81 atoms): 18 s on one H100.", "RPBE single point, with a search for lower electronic states, in the DFT code (81 atoms): 16 s on one H100.", "r²SCAN vibrations in the DFT code (81 atoms): 24 s on one H100.", "search for forms and paths on a learned potential (80 atoms): 368 s on 16 vCPUs (AMD EPYC).", "r²SCAN single points on proposed structures in the DFT code (80 atoms): 302 s on 16 vCPUs (Intel Xeon 6975P-C).", "r²SCAN relaxation, 2 runs (80 atoms): 40 to 116 s each on 16 vCPUs (AMD EPYC 9R45, Intel Xeon).", "r²SCAN climbing-image elastic band in the DFT code (80 atoms): 900 s on 16 vCPUs (Intel Xeon Platinum 8488C).", "r²SCAN single point, with a search for lower electronic states, in the DFT code, 3 runs (80 atoms): 308 to 516 s each on 16 vCPUs (AMD EPYC 9R45, Intel Xeon 6975P-C).", "PBEsol single point, with a search for lower electronic states, in the DFT code, 3 runs (80 atoms): 93 to 145 s each on 16 vCPUs (AMD EPYC, Intel Xeon 6975P-C).", "RPBE single point, with a search for lower electronic states, in the DFT code, 3 runs (80 atoms): 122 to 292 s each on 16 vCPUs (AMD EPYC, Intel Xeon 6975P-C).", "r²SCAN vibrations, for some of the atoms, in the DFT code, 5 runs (80 atoms): 82 to 116 s each on one H100."]}